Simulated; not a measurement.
{"formula": "HfPd2Al5", "space_group": "I4/mmm", "property": "plasma frequency and Fermi velocity", "method": {"name": "r²SCAN", "program": "The DFT code and BoltzTraP2 26.3.1", "known_error": "In our tests on 28 metals, its plasma frequencies missed the measured ones by 13% in the median and were mostly too high, most of all in the magnets Fe and FeSn, at 1.7 and 2.6 times the measured."}, "notes": ["BoltzTraP2 interpolated the bands from 161 irreducible k-points. The sums over the Fermi surface are at 300 K, without spin–orbit coupling. The plasma frequency is Drude's, unscreened. All electrons are taken to have one mean free path λ, which isn't calculated. Correlations that make electrons heavier are left out."], "values": {"plasma_frequency_eV": 4.05, "rms_fermi_velocity_1e5_m_per_s": 7.26, "resistivity_times_mean_free_path_1e-16_ohm_m2": 22.6, "lowest_plasma_frequency_eV": 2.91, "highest_plasma_frequency_eV": 4.51, "resistivity_times_mean_free_path_along_best_axis_1e-16_ohm_m2": 18.6, "resistivity_times_mean_free_path_along_worst_axis_1e-16_ohm_m2": 40.0}, "structure": {"cell": {"a": 4.075, "c": 15.003}, "sites": [["Hf", "2a", 0, 0, 0], ["Pd", "4e", 0, 0, 0.2387], ["Al", "2b", 0, 0, 0.5], ["Al", "8g", 0, 0.5, 0.1378]], "relaxed_in": "r²SCAN", "starting_structure": "a calculated one, made by putting other elements into a structure from the Materials Project or the Crystallography Open Database and relaxing it with the learned potential PET-OMat"}, "ground_state": {"method": "r²SCAN", "program": "dft", "energy_above_hull_meV_per_atom": 8, "magnetic_order": "none"}, "notes_on_the_results": {"notes": ["The plasma frequency is 4.51 eV in the ab plane and 2.91 along c, with a root mean square of 4.05. On their own k-mesh, these sums have 0.19 states per eV and atom at the Fermi level.", "The resistivity times λ is 18.6 × 10⁻¹⁶ Ω m² in the ab plane and 40.0 along c, with a harmonic mean of 22.6."]}, "run_times": {"this_property": ["r²SCAN single point with band energies, 2 runs (8 atoms, 400 k-points): 13 s (bands at 65 k-points) and 15 s (bands at 161 k-points) on 4 vCPUs (AMD EPYC).", "r²SCAN single point with band energies (8 atoms, 400 k-points, bands at 320 k-points): 9 s on 16 vCPUs (AMD EPYC).", "BoltzTraP2, band interpolation and Boltzmann transport, 2 runs (8 atoms, 4 bands): 8 s (65 irreducible k-points) and 8 s (161 irreducible k-points) on 4 vCPUs (Intel Xeon).", "Together these used 5.3 vCPU-minutes."]}}